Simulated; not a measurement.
{"formula": "TaPtAl", "space_group": "F-43m", "property": "band gap under pressure", "method": {"name": "r²SCAN, from cells of slightly less and more volume with the shape and atoms relaxed, at 0 K", "program": "dft", "known_error": "In our tests of r²SCAN on nine mostly stiff crystals without moments, the gap's dE/d ln V was on average 1.0 eV from the measured one and its dE/dP 7 meV per GPa, though a soft crystal's error per GPa can be many times that."}, "notes": ["The slopes leave out spin–orbit coupling, which can change them.", "The remaining notes are on the crystal's structure and ground state.", "In an intermetallic compound, boride, carbide or silicide of a transition metal, the gap in r²SCAN can be too wide as well as too narrow.", "With spin–orbit coupling a gap in r²SCAN is usually too narrow, so it needn't be nearer the real one than the gap without."], "caution": "Some of these results are doubtful; see the notes after them.", "structure": {"cell": {"a": 6.035}, "sites": [["Ta", "4a", 0, 0, 0], ["Pt", "4c", 0.25, 0.25, 0.25], ["Al", "4b", 0.5, 0.5, 0.5]], "relaxed_in": "r²SCAN", "starting_structure": "a calculated one from the Alexandria database"}, "values": {"gap_slope_with_pressure_meV_per_GPa": -4.2, "gap_slope_with_log_volume_eV": 0.8, "least_direct_gap_slope_with_log_volume_eV": 0.8, "hydrostatic_bulk_modulus_GPa": 190}, "ground_state": {"method": "r²SCAN", "program": "dft", "energy_above_hull_meV_per_atom": 26, "band_gap_eV": 0.82, "band_gap_with_spin_orbit_eV": 0.71, "magnetic_order": "none"}, "notes_on_the_results": {"notes": ["With 2% less and more volume (steps of 0.02 in ln V), and the shape and atoms relaxed, the pressure changes by +3.96 and −3.63 GPa, which is a bulk modulus of 190 GPa.", "The r²SCAN gap changes by −17 meV when squeezed and by +15 meV when stretched, so dE/d ln V is 0.80 eV and dE/dP is −4.2 meV per GPa.", "The gap stays direct, so the least direct gap has nearly the same slope.", "A slope of under 1 eV in the volume is within the method's error, so even its sign is unsure."]}, "run_times": {"this_property": ["r²SCAN relaxation in a fixed cell, 3 runs (3 atoms, 9×9×9 k-mesh, 1 step): 5 s each on 4 vCPUs (AMD EPYC), summing to 15 s.", "r²SCAN single point with band energies, 3 runs (3 atoms, bands at 33 k-points): from 5 s (432 k-points) to 7 s (7×7×7 k-mesh) on 4 vCPUs (AMD EPYC), summing to 19 s.", "Together these used 2.3 vCPU-minutes."]}}